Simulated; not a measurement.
{"formula": "Rb2NiCl7", "space_group": "C2/c", "property": "electric field gradients and quadrupole couplings", "method": {"name": "r²SCAN+U+rVV10 (U = 2.4 eV on Ni)", "program": "our DFT code", "known_error": "In our tests on 74 crystals, none a known magnet or with a U, 83 quadrupole couplings lay typically 10% from the measured ones, but small ones can be far off, and in four salts with nearly degenerate d orbitals Fe's Mössbauer splittings were mostly 1.6 to 3 times too large."}, "notes": ["The gradients are for atoms at rest. Vzz is the tensor's principal value of largest size. A coupling is the size of eQVzz/h, for the isotope's tabulated quadrupole moment Q (Stone, IAEA, INDC(NDS)-0833, 2021). A site's number counts its element's sites in the structure's order.", "The gradient at Ni is less sure than the known error says. In our repeats of gradients over 0.3 × 10²¹ V/m² that passed our other checks, our DFT code's and VASP's sizes differed by over a quarter at 17 of 48 sites of Ni and 12 of 44 of Ir, against 4% of all others.", "The gradients are those of the magnetic state, whose order, uneven filling of the orbitals or slight distortion can give a site a gradient or an asymmetry that the structure's symmetry forbids. Where it makes a site's atoms differ, the largest is given. An NQR line leaves out the hyperfine field of that order, which would split it.", "The remaining notes are on the crystal's structure and ground state.", "In our tests on five chlorides and bromides, the gap in r²SCAN with a U was up to 1.5 eV too narrow.", "r²SCAN+U+rVV10 can choose the wrong magnetic order, or give one to a crystal that really has none."], "caution": "Some of these results are doubtful; see the notes after them.", "values": {"sites": {"Rb": {"Vzz_1e21_V_per_m2": -2.53, "asymmetry": 0.78, "isotope": "87Rb", "quadrupole_coupling_size_MHz": 8.16, "highest_NQR_line_MHz": 4.47}, "Ni": {"Vzz_1e21_V_per_m2": 0.81, "asymmetry": 0.99, "isotope": "61Ni", "quadrupole_coupling_size_MHz": 3.16, "highest_NQR_line_MHz": 1.82}, "Cl1": {"Vzz_1e21_V_per_m2": 11.8, "asymmetry": 0.13, "Vzz_axis": "along b (towards a neighbouring Ni)", "isotope": "35Cl", "quadrupole_coupling_size_MHz": 23.3, "highest_NQR_line_MHz": 11.7}, "Cl2": {"Vzz_1e21_V_per_m2": 50.6, "asymmetry": 0.06, "Vzz_axis": "along c (towards a neighbouring Cl)", "isotope": "35Cl", "quadrupole_coupling_size_MHz": 99.9, "highest_NQR_line_MHz": 50.0}, "Cl3": {"Vzz_1e21_V_per_m2": 21.5, "asymmetry": 0.06, "Vzz_axis": "towards a neighbouring Ni", "isotope": "35Cl", "quadrupole_coupling_size_MHz": 42.5, "highest_NQR_line_MHz": 21.3}, "Cl4": {"Vzz_1e21_V_per_m2": 20.1, "asymmetry": 0.2, "Vzz_axis": "towards a neighbouring Ni", "isotope": "35Cl", "quadrupole_coupling_size_MHz": 39.7, "highest_NQR_line_MHz": 20.0}}}, "structure": {"cell": {"a": 10.69, "b": 9.399, "c": 11.174, "beta": 100.83}, "sites": [["Rb", "8f", 0.1933, 0.0323, 0.0392], ["Ni", "4e", 0, 0.2777, 0.25], ["Cl", "4e", 0, 0.0296, 0.25], ["Cl", "8f", 0.0048, 0.3357, 0.6588], ["Cl", "8f", 0.0848, 0.2898, 0.4451], ["Cl", "8f", 0.1927, 0.3252, 0.2069]], "relaxed_in": "r²SCAN+U+rVV10 (U = 2.4 eV on Ni)", "starting_structure": "a calculated one from the Alexandria database"}, "ground_state": {"method": "r²SCAN+U+rVV10", "program": "our DFT code", "energy_above_hull_meV_per_atom": 106, "magnetic_order": "ferromagnetic", "kind_of_order_is_decided_in_this_method": false}, "notes_on_the_results": {"notes": ["By Löwdin's projections, Cl2's p orbital along the axis of Vzz holds 1.12 electrons, and the two across it 1.97 each on average; Cl3's p orbital along the axis of Vzz holds 1.58 electrons, and the two across it 1.94 each on average; Cl4's p orbital along the axis of Vzz holds 1.64 electrons, and the two across it 1.96 each on average. These counts move charge from anions to cations, so they compare only between sites with like neighbours, and to about 0.03 electron. In our tests such counts followed large changes of a gradient, but not always those of about 10%.", "Where the asymmetry is near 1, Vzz's sign and axis say little.", "The remaining notes are on the crystal's structure and ground state.", "The magnetic order is undecided, since the lowest states are too close to rank with confidence.", "The gap depends on the order: in r²SCAN+U+rVV10 and on the same k-points, another state, with opposed spins and no net moment, has a gap that is 0.06 eV wider.", "The electrons with a U may settle in several states, and this is the lowest that a search found in this cell."]}, "run_times": {"this_property": ["Our DFT code, r²SCAN+U+rVV10 single point with electric field gradients (20 atoms, 72 k-points, spin-polarised): 65 s on 16 vCPUs (Intel Xeon).", "Our DFT code, r²SCAN+U+rVV10 single point (20 atoms, 72 k-points, spin-polarised): 71 s on 16 vCPUs (Intel Xeon).", "Together these used 36 vCPU-minutes."]}}